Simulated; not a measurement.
{"what": "the Si 2p and O 1s XPS lines at a defect", "defect": "a vacancy of O", "place": "2.9 Å into the amorphous SiO₂ from interface 1, amorphous InGaZnO₄ under amorphous SiO₂", "stack": "amorphous SiO₂ on amorphous InGaZnO₄ (model 2)", "series": ["XPS lines: the O vacancy in a stack of amorphous SiO₂ on amorphous InGaZnO₄ (model 2), by its depth at interface 1, amorphous InGaZnO₄ under amorphous SiO₂"], "model": "The clean cell has 245 atoms and is 11.0 × 11.0 Å in the plane. It repeats 14 Å of amorphous InGaZnO₄ and 13 Å of amorphous SiO₂, with no vacuum. The periodic stack has 14 Å of amorphous InGaZnO₄ and 13 Å of amorphous SiO₂, with two abrupt interfaces and no hydrogen. Both glasses were melted and quenched together, with walls to keep their cations from mixing, on the learned potential NEP89, and then annealed on the learned potential PET-MAD, while a restraint kept the layers from polarising along the normal. This one was chosen from 8 that r²SCAN relaxed, by their energies, gaps, built-in fields and odd coordinations. r²SCAN aged it by keeping whichever of 280 local disturbances lowered it, and relaxed its atoms and its period at a fixed area. It is one model of many possible local structures.", "method": "XPS binding energies by ΔSCF in VASP 6.6.1, with plane waves to 420 eV and PAW potentials, in the screened hybrid HSE06, the meta-GGA r²SCAN and the GGA PBEsol, each self-consistent. A binding energy is the total energy with one core electron taken from one atom, less the ground state's, with the atoms held. The valence electrons relax about the hole. The hole is spherical and has no spin, and the other core electrons are frozen, so there are no multiplets, spin–orbit splittings, satellites or widths. The structures were relaxed beforehand in our DFT code's HSE06. The runs have the one k-point (¼, ¼, ¼). The electron leaves the cell, and the hole's periodic images are removed by this study's own solution of Komsa and Pasquarello's model, with the layers' calculated optical permittivities. That leaves a lone hole at its nearest interface, with the thick layer on each side going on for ever, and with any layer of under 8.5 Å between them as it is. No layer has free carriers. The defect has the lowest form that a search found near its site, from starts that were built by rule or proposed by learned potentials. It's named as it was built, and its bonds show what it became. Only a few of the added and near atoms have a hole. Most near ones were picked for a bond to an added atom or for the largest change of their potential in our DFT code, so they aren't typical. Each charge has the spin that a search for lower electronic states found in our DFT code, and keeps it with the hole. Of the charges that stayed at the defect, those given are up to three that HSE06 has lowest as the Fermi level crosses the upper half of the gap of amorphous InGaZnO₄, with the one at its top, and the neutral one of a bare O vacancy. None under −4 was tried, and those over +4 only for some impurities and added protons. The defect's own images are removed by that model too, with static permittivities, and its cell is lined up with the clean stack at the far atoms. The PAW files are Ga_d, In_d, O, Si_GW and Zn. VASP's warning from BRMIX comes once, as a charged cell's run starts from neutral atoms' densities, and is harmless there. Where mixing didn't settle, a run went on by direct minimisation, and any error from FEXCP is that first try's.", "known_errors": "Against measurements, this study's HSE06 values (r²SCAN's at metals) were off on average by 0.32 eV (28.4%) in 55 shifts of atoms at interfaces or defects (with the right sign in 50 of the 51 of 0.3 eV or more), 0.33 eV (12.1%) in 16 shifts between layers (with the right sign in 16 of the 16 of 0.3 eV or more) and 0.42 eV (42% of a typical shift of 1 eV) in 38 lines counted from another element's or from a metal's Fermi level. Our marks are 25% with nine right signs in ten for each of the first two groups, and 0.5 eV for the third. By those, the first misses. Without GeO₂'s values, whose miss led us to change Ge's PAW file, the first group was 0.29 eV (26.6%) off, and the first misses. 49 more measured values have no calculated one. A measured peak's assignment to a bonding is itself often inferred, and some were measured on another shell, as Ga's and Ge's 3d. Of the shifts in the first two groups, Si's 36 were 0.20 eV (10.8%) off; O's 12 were 0.50 eV (32.1%) off. As a test of the frozen core, HSE06's shifts between gas molecules were set against all-electron ΔSCF in PySCF: Si 2p was, on average over 5 shifts, 0.26 eV (12%) too large; O 1s was, on average over 15 shifts, 0.02 eV (1%) off. In r²SCAN, a cell of twice the area moved six shifts in three clean stacks by up to 0.04 eV (4% of a shift of 1 eV), and a 4 × 4 mesh of k-points by up to 0.01. A shift between two layers includes this model's interface dipole. Its error can only be judged from the band offsets, which have the functional's own error too. In our DFT code's HSE06 its barrier for holes from amorphous InGaZnO₄ into amorphous SiO₂, as a mean over its interfaces, is 0.48 eV (30%) under one laboratory's measurement. Over this study's defects the size checks average 0.02, 0.03 and 0.07 eV at charges 0, ±1 and ±2 (about 9, 3 and 6% of the initial-state changes), though far-reaching forms have none. At ±3 and ±4, where few have one, the correction for the defect's images averages 0.4 eV (25%). No higher charge has one, so those are the least sure. ", "notes": ["With the defect in charge +2, Si144 lies 1.4 Å from its own site in the clean stack; 4 bonds beyond the defect's own atoms have formed or broken, so the changes include a rearrangement of the stack.", "With the defect in charge 0, the carrier's largest share is on In28, to which the missing atom wasn't bonded; Si144 lies 1.9 Å from its own site in the clean stack; 9 bonds beyond the defect's own atoms have formed or broken, so the changes include a rearrangement of the stack.", "No value is given where the far atoms' levels don't move as a lone hole would move them, so that its images can't be removed. That is so in PBEsol for Si144 in charge +2."], "conventions": "A shift is positive where the binding energy is higher, and counts from a layer's mean line in the clean stack: Si 2p from that of the amorphous SiO₂ and O 1s from that of the amorphous InGaZnO₄. A mean line is that of the layer's regular inner atoms, with their mean initial state and the mean screening of up to three of them. A shift's initial-state part is that of the core's Kohn–Sham level in the ground state, and its final-state part is the rest, which comes from how the hole is screened. Each binding energy is calculated as a difference from the same line in a gas, and put on an absolute scale by the measured Si 2p at 107.3 eV in SiH₄ (as given in Ozaki, arXiv:1607.05544, 2016) and O 1s at 539.9 eV in H₂O (as given in Huang, J. Chem. Theory Comput., 20, 7990, 2024). A shift uses no measured value. The valence edge of amorphous InGaZnO₄ is its bulk's, at the layer's middle in the clean stack, in each functional's own bands, and a crystal's includes spin–orbit coupling. Its distance from this cell's last filled level is our DFT code's, with r²SCAN's for PBEsol. A measurement from the Fermi level is higher by that level's height over the edge. An IAO charge is an atom's charge in our DFT code's intrinsic atomic orbitals, in HSE06, without the hole. Atoms keep their numbers in the clean stack. A depth counts from the plane that divides two layers, which an interface's own atoms can lie on either side of. Interface 1 is amorphous InGaZnO₄ under amorphous SiO₂. Interface 2 is amorphous InGaZnO₄ over amorphous SiO₂. Added atoms follow the last. A change is an atom's binding energy with the defect, less its own in the clean stack. Places in Å count from the defect's centre, with z across the layers. In the model of the images the defect is three Gaussian charges of either sign, at that centre and 4 Å above and below it, which add up to its own and are fitted to the far atoms' levels. A size check is what a cell of twice the area, relaxed again, would add to a line's initial-state part, going by the potential at that atom in our DFT code's HSE06. The values don't include it.", "mean_lines_of_the_clean_stack": [{"line": "O 1s", "layer": "amorphous InGaZnO₄", "inner_atoms": 46, "of_which_a_hole_counts_in_the_mean": 3, "shift_eV": "the zero", "O 1s binding energy from the valence edge of amorphous InGaZnO₄, eV": {"HSE06": 527.93, "r²SCAN": 528.75, "PBEsol": 529.07}, "standard_deviation_of_their_initial_state_shifts_in_PBEsol_eV": 0.33, "slope_of_the_layer's_initial_state_shifts_along_z_in_PBEsol_eV_per_nm": -0.07, "part of the line that is screening by the other layers, in the continuum model, eV": 0.04}, {"line": "Si 2p", "layer": "amorphous SiO₂", "inner_atoms": 18, "of_which_a_hole_counts_in_the_mean": 3, "shift_eV": "the zero", "Si 2p binding energy from the valence edge of amorphous InGaZnO₄, eV": {"HSE06": 100.71, "r²SCAN": 101.47, "PBEsol": 101.47}, "standard_deviation_of_their_initial_state_shifts_in_PBEsol_eV": 0.28, "slope_of_the_layer's_initial_state_shifts_along_z_in_PBEsol_eV_per_nm": -0.48, "part of the line that is screening by the other layers, in the continuum model, eV": -0.09}, {"line": "O 1s", "layer": "amorphous SiO₂", "inner_atoms": 34, "of_which_a_hole_counts_in_the_mean": 3, "shift_eV": {"HSE06": 1.82, "r²SCAN": 1.83, "PBEsol": 1.73}, "O 1s binding energy from the valence edge of amorphous InGaZnO₄, eV": {"HSE06": 529.75, "r²SCAN": 530.58, "PBEsol": 530.8}, "standard_deviation_of_their_initial_state_shifts_in_PBEsol_eV": 0.21, "slope_of_the_layer's_initial_state_shifts_along_z_in_PBEsol_eV_per_nm": -0.48, "part of the line that is screening by the other layers, in the continuum model, eV": -0.09}], "the_same_atoms_in_the_clean_stack": [{"atom": "Si144", "place": "1.7 Å into the amorphous SiO₂ from interface 1", "bonds_angstrom": {"O243": 1.591, "O195": 1.619, "O184": 1.619, "O241": 1.646}, "iao_charge": 1.8, "Si 2p shift, eV": {"HSE06": 0.17, "r²SCAN": 0.15, "PBEsol": 0.1}, "parts_of_PBEsol's_shift_eV": {"initial_state": 0.32, "final_state": -0.22}}, {"atom": "Si153", "place": "3.4 Å into the amorphous SiO₂ from interface 1", "bonds_angstrom": {"O185": 1.585, "O182": 1.591, "O195": 1.611, "O207": 1.669}, "iao_charge": 1.83, "Si 2p shift, eV": {"HSE06": 0.4, "r²SCAN": 0.39, "PBEsol": 0.33}, "parts_of_PBEsol's_shift_eV": {"initial_state": 0.49, "final_state": -0.16}}, {"atom": "O98", "place": "0.1 Å into the amorphous SiO₂ from interface 1", "bonds_angstrom": {"Si154": 1.615, "In34": 2.041}, "bond_angles_degrees": [130], "iao_charge": -0.9, "O 1s shift, eV": {"HSE06": 0.3, "r²SCAN": 0.29, "PBEsol": 0.22}, "parts_of_PBEsol's_shift_eV": {"initial_state": -0.52, "final_state": 0.74}}], "with_the_defect": [{"charge": "+2", "net_spin_moment_mu_B": 0, "Fermi levels at which our DFT code's HSE06 has it lowest of the charges that stayed at the defect, in eV over the valence edge of amorphous InGaZnO₄ where that layer comes nearest, in a gap of 2.62 eV": [0.0, 2.02], "place": "2.9 Å into the amorphous SiO₂ from interface 1", "new_bonds_angstrom": {"In36–O90": 2.5, "O98–Si144": 1.72, "O120–Si168": 1.66, "Si153–O193": 1.63}, "broken_bonds_angstrom": {"In36–O120": 4.04, "Si168–O193": 2.69}, "atoms_with_a_hole": [{"atom": "Si144", "which": "2.9 Å from the defect's centre", "place": "1.3 Å into the amorphous SiO₂ from interface 1", "bonds_angstrom": {"O243": 1.583, "O184": 1.584, "O241": 1.658, "O98": 1.716}, "iao_charge": 1.81, "Si 2p shift, eV": {"HSE06": 1.36, "r²SCAN": 1.26}, "change_eV": {"HSE06": 1.18, "r²SCAN": 1.11}, "size_check_eV": 0.09}, {"atom": "Si153", "which": "2.8 Å from the defect's centre", "place": "3.6 Å into the amorphous SiO₂ from interface 1", "bonds_angstrom": {"O182": 1.591, "O185": 1.6, "O193": 1.627, "O207": 1.675}, "iao_charge": 1.84, "Si 2p shift, eV": {"HSE06": 1.1, "r²SCAN": 1.06, "PBEsol": 0.99}, "parts_of_PBEsol's_shift_eV": {"initial_state": 1.19, "final_state": -0.2}, "change_eV": {"HSE06": 0.7, "r²SCAN": 0.67, "PBEsol": 0.66}, "parts_of_PBEsol's_change_eV": {"initial_state": 0.7, "final_state": -0.04}, "size_check_eV": -0.06}, {"atom": "O98", "which": "4.6 Å from the defect's centre", "place": "0.3 Å into the amorphous SiO₂ from interface 1", "bonds_angstrom": {"Si144": 1.716, "Si154": 1.73, "In34": 2.192}, "bond_angles_degrees": [107, 119, 132], "iao_charge": -0.85, "O 1s shift, eV": {"HSE06": 3.63, "r²SCAN": 3.53, "PBEsol": 3.27}, "parts_of_PBEsol's_shift_eV": {"initial_state": 2.32, "final_state": 0.95}, "change_eV": {"HSE06": 3.33, "r²SCAN": 3.24, "PBEsol": 3.05}, "parts_of_PBEsol's_change_eV": {"initial_state": 2.84, "final_state": 0.21}, "size_check_eV": 0.1}], "near_atoms_angstrom": {"O182": [-1.52, -1.33, 1.6], "O207": [-1.12, -2.2, -0.96], "O184": [-0.9, 2.39, -0.78], "O241": [0.34, 0.94, -2.54], "Si153": [-1.05, -2.54, 0.68], "In28": [-1.07, -0.64, -2.62], "Si144": [0.41, 2.35, -1.67], "O118": [-2.56, 1.2, 0.74], "Si151": [-2.39, 1.72, -0.74], "O185": [0.48, -2.84, 1.03], "O237": [2.68, -1.32, 0.87], "O243": [1.81, 2.47, -0.95], "O180": [-2.55, 0.56, -1.88], "Si145": [-1.32, -0.79, 3.14], "O194": [-1.55, 0.79, 3.12], "Si160": [2.01, -2.63, 1.57], "O210": [3.64, 0.86, -0.36], "O98": [0.37, 3.81, -2.59]}, "PBEsol's initial-state changes of the near atoms' lines, with no hole, eV": {"O182 1s": 0.72, "O207 1s": 0.52, "O184 1s": 0.89, "O241 1s": 1.03, "Si153 2p": 0.7, "In28 3d": 1.26, "Si144 2p": 1.2, "O118 1s": 0.39, "Si151 2p": 0.57, "O185 1s": 0.74, "O237 1s": 0.73, "O243 1s": 0.72, "O180 1s": 0.86, "Si145 2p": 0.58, "O194 1s": 0.54, "Si160 2p": 0.79, "O210 1s": 0.68}}, {"charge": "0", "net_spin_moment_mu_B": 0, "Fermi levels at which our DFT code's HSE06 has it lowest of the charges that stayed at the defect, in eV over the valence edge of amorphous InGaZnO₄ where that layer comes nearest, in a gap of 2.62 eV": [2.03, 2.62], "place": "2.9 Å into the amorphous SiO₂ from interface 1", "new_bonds_angstrom": {"In28–In33": 2.76, "In34–O241": 2.09, "In36–O90": 2.47, "In40–O78": 2.28, "O98–Si144": 1.64, "O120–Si168": 1.61, "Si153–O193": 1.63}, "broken_bonds_angstrom": {"In28–O113": 2.51, "In28–O241": 2.78, "In36–O120": 3.58, "Si168–O193": 2.71}, "atoms_with_a_hole": [{"atom": "Si144", "which": "3.4 Å from the defect's centre", "place": "1.2 Å into the amorphous SiO₂ from interface 1", "bonds_angstrom": {"O243": 1.597, "O241": 1.598, "O184": 1.598, "O98": 1.637}, "iao_charge": 1.8, "Si 2p shift, eV": {"HSE06": -0.53, "r²SCAN": -0.54, "PBEsol": -0.54}, "parts_of_PBEsol's_shift_eV": {"initial_state": -0.25, "final_state": -0.29}, "change_eV": {"HSE06": -0.7, "r²SCAN": -0.68, "PBEsol": -0.63}, "parts_of_PBEsol's_change_eV": {"initial_state": -0.57, "final_state": -0.06}, "size_check_eV": 0.02}, {"atom": "Si153", "which": "2.8 Å from the defect's centre", "place": "3.6 Å into the amorphous SiO₂ from interface 1", "bonds_angstrom": {"O182": 1.596, "O185": 1.61, "O193": 1.626, "O207": 1.639}, "iao_charge": 1.84, "Si 2p shift, eV": {"HSE06": 0.18, "r²SCAN": 0.16, "PBEsol": 0.15}, "parts_of_PBEsol's_shift_eV": {"initial_state": 0.33, "final_state": -0.18}, "change_eV": {"HSE06": -0.22, "r²SCAN": -0.22, "PBEsol": -0.18}, "parts_of_PBEsol's_change_eV": {"initial_state": -0.15, "final_state": -0.03}, "size_check_eV": -0.01}, {"atom": "O98", "which": "5.0 Å from the defect's centre", "place": "0.5 Å into the amorphous SiO₂ from interface 1", "bonds_angstrom": {"Si154": 1.625, "Si144": 1.637, "In34": 2.48}, "bond_angles_degrees": [88, 132, 139], "iao_charge": -0.9, "O 1s shift, eV": {"HSE06": 2.01, "r²SCAN": 2.0, "PBEsol": 1.85}, "parts_of_PBEsol's_shift_eV": {"initial_state": 0.44, "final_state": 1.41}, "change_eV": {"HSE06": 1.7, "r²SCAN": 1.71, "PBEsol": 1.63}, "parts_of_PBEsol's_change_eV": {"initial_state": 0.96, "final_state": 0.67}, "size_check_eV": -0.07}], "near_atoms_angstrom": {"O207": [-1.31, -2.12, -0.86], "O182": [-1.48, -1.36, 1.72], "O118": [-2.4, 1.16, 0.66], "Si153": [-1.04, -2.52, 0.71], "In28": [-0.65, -0.67, -2.67], "O184": [-0.92, 2.59, -0.81], "Si151": [-2.28, 1.69, -0.85], "O185": [0.53, -2.76, 0.98], "O237": [2.69, -1.24, 0.85], "O180": [-2.29, 0.54, -1.99], "O243": [1.74, 2.65, -0.98], "Si144": [0.35, 2.84, -1.74], "Si145": [-1.34, -0.76, 3.22], "Si160": [2.04, -2.54, 1.55], "O194": [-1.6, 0.81, 3.14], "O241": [0.24, 1.94, -3.05], "O210": [3.48, 0.99, -0.26], "O98": [0.34, 4.31, -2.46]}, "PBEsol's initial-state changes of the near atoms' lines, with no hole, eV": {"O207 1s": -0.88, "O182 1s": -0.05, "O118 1s": -0.37, "Si153 2p": -0.15, "In28 3d": -0.71, "O184 1s": -0.27, "Si151 2p": -0.36, "O185 1s": 0.05, "O237 1s": 0.01, "O180 1s": -0.46, "O243 1s": -0.24, "Si144 2p": -0.57, "Si145 2p": -0.08, "Si160 2p": 0.09, "O194 1s": -0.1, "O241 1s": -1.15, "O210 1s": -0.06}}], "agreement_of_the_functionals_on_the_changes": {"margin": 0.1, "all methods": {"on_each_atom's_sign": {"agree": 6, "disagree": 0}, "on_each_pair's_order": {"agree": 15, "disagree": 0}}, "r²SCAN against HSE06": {"on_each_atom's_sign": {"agree": 6, "disagree": 0}, "on_each_pair's_order": {"agree": 15, "disagree": 0}, "mean_difference": -0.0267, "mean_absolute_difference_as_percent_of_the_mean_size": 2.8, "mean_absolute_difference_in_changes_between_atoms_as_percent_of_their_mean_size": 3.1}, "PBEsol against HSE06": {"on_each_atom's_sign": {"agree": 5, "disagree": 0}, "on_each_pair's_order": {"agree": 10, "disagree": 0}, "mean_difference": -0.056, "mean_absolute_difference_as_percent_of_the_mean_size": 7.5, "mean_absolute_difference_in_changes_between_atoms_as_percent_of_their_mean_size": 8.1}}, "median minutes for one hole on 32 CPUs, with each functional starting from the last one's orbitals": {"PBEsol": 6.1, "r²SCAN": 6.1, "HSE06": 70.4}, "run_times": ["single points of the ground state in VASP, in PBEsol, then r²SCAN, then HSE06, 3 runs (244 to 245 atoms): 4,567 to 6,291 s each on 32 vCPUs (AMD EPYC).", "single points with a core hole in VASP, in PBEsol, then r²SCAN, then HSE06, 18 runs (244 to 245 atoms): 3,062 to 7,997 s each on 32 vCPUs (AMD EPYC, Intel Xeon)."]}